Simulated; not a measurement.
{"title": "Cl* + H* → HCl(g), at neighbouring atoms of two dimers in one row (Ge–Cl and Ge–H) on Si(001)-2×1, with its top three layers of Ge", "sort": "recombinative desorption", "process": "epitaxy on Si from the vapour, or its doping, pretreatment or contamination", "equation": "Cl* + H* → HCl(g)", "surface": "Si(001)-2×1, with its top three layers of Ge: rows of dimers, eight to a cell. It is clean but for the reacting site. The site is neighbouring atoms of two dimers in one row (Ge and Ge), of which the first bears Cl and the second H. In the equation, * marks a group on the surface.", "series": [{"series": "recombinative desorption, as the top layers change (reaction: Cl* + H* → HCl(g); crystal: Si; face: (001)-2×1; cover of the other sites: none; site: neighbouring atoms of two dimers in one row)", "what_changes": "the top layers", "here": "with its top three layers of Ge, at neighbouring atoms of two dimers in one row (Ge–Cl and Ge–H)"}, {"series": "recombinative desorption, as the reaction changes (crystal: Si; face: (001)-2×1; cover of the other sites: none; site: neighbouring atoms of two dimers in one row; top layers: with its top three layers of Ge)", "what_changes": "the reaction", "here": "Cl* + H* → HCl(g), at neighbouring atoms of two dimers in one row (Ge–Cl and Ge–H)"}, {"series": "recombinative desorption, as the site changes (reaction: Cl* + H* → HCl(g); crystal: Si; face: (001)-2×1; cover of the other sites: none; top layers: with its top three layers of Ge)", "what_changes": "the site", "here": "at neighbouring atoms of two dimers in one row (Ge–Cl and Ge–H)"}, {"series": "recombinative desorption, as the cover of the other sites changes (reaction: Cl* + H* → HCl(g); crystal: Si; face: (001)-2×1; top layers: with its top three layers of Ge; at neighbouring atoms of two dimers in one row (Ge–Cl and Ge–H))", "what_changes": "the cover of the other sites", "here": "none"}], "method": {"slab": "The slab has 7 atomic layers, and was built at the bulk's r²SCAN+rVV10 lattice constants. Its lowest two layers are held, as is the underside's ending of H. The top's reconstruction and cover were chosen, and weren't tested against others. For this record DFT relaxed all but the 64 held atoms of the slab's 146 (Ge₄₈Si₆₄H₃₃Cl), in a periodic cell of 15.37 by 15.37 Å at 90° (2.36 nm²) that is 25 Å high.", "dft": "Plane-wave PAW DFT in our DFT code, with a cutoff of 510 eV (around which the plane waves fade out), the single k-point (0.25, 0.25), Gaussian smearing of 0.02 eV and a dipole correction. Each gas is one molecule in a box, at the same cutoff. Structures were converged on r²SCAN+rVV10's own forces, to 0.03 eV/Å unless a doubt says otherwise, by our optimiser, in which a learned potential only chooses the next point. Each energy is then a single point with a search for lower electronic states, magnetic ones included. The values in HSE06-D3(BJ), rev-vdW-DF2 and RPBE are such single points on r²SCAN+rVV10's structures, and not those methods' own minima or saddles. RPBE has no dispersion term, so can put a state that dispersion binds, as it does a large adsorbed molecule, far too high.", "search": "Paths were searched with the potential PET-MAD (PET-MAD-S 1.6, learned from r²SCAN without spin), with D3(BJ) added. From 1 choice of reacting atoms it relaxed 95 poses with the bonds half made, tried to climb from 1 of them to saddles, and drove the bonds from 10 other starts, and found 11 paths, repeats included. One of the lowest paths was then tried in DFT. Each saddle has a negative curvature in DFT, and was followed down on both sides. A lower path, or another reaction altogether, may exist.", "zero_point_terms": "They are harmonic, from the vibrations of 9 atoms at and around the reacting bonds, with all the others held. Each is for r²SCAN+rVV10's own states, and needn't suit a method whose value is between others."}, "known_errors": ["This sort of step missed our check against measurements. Against 6 measured barriers to the desorption of H₂ from Si, Ge and diamond, and of HCl and HBr from Ge, with zero-point terms added and the lowest of our mechanisms for each, r²SCAN+rVV10 was off by 0.33 eV on average (15% of their mean size), and too high in 4. On the same structures the error was 0.34 eV (15%) in HSE06-D3(BJ), 0.43 eV (19%) in rev-vdW-DF2, 0.49 eV (21%) in RPBE. Of 8 differences over 0.3 eV between those cases, r²SCAN+rVV10 had the right sign in 8, and was off by 0.63 eV (39%) on average. Most of the references rest on desorption peaks with an assumed prefactor, and are uncertain by about 15%. The largest misses, on diamond, are each for one mechanism. ", "In 94 random steps of this kind, a second search with two to four times the tries found a path more than 0.1 eV lower, or one with no barrier, in 6, where barriers averaged 1.0 eV. Six slower ones hadn't ended, and neither search can find a mechanism that wasn't among its routes.", "On our structures, mostly of non-metals, VASP's single points repeated 133 of r²SCAN+rVV10's barriers to 0.008 eV on average (1% of their mean size), and 159 reaction energies to 0.012 eV (1%). A finer k-mesh moved such values by under 0.01 eV on average (under 1%), and by 0.17 eV at most.", "Energies are electronic ones, extrapolated to no smearing, with no zero-point, thermal or entropy terms and no spin–orbit coupling. They hold for this slab and coverage, and the slab's size wasn't varied for this case."], "doubts": ["Some of these results are doubtful; see the notes after them."], "reacting_bonds": {"site_and_mechanism": "the two groups join and leave", "bonds_to_form": ["Cl146–H145"], "bonds_to_break": ["Ge15–H145"], "bonds_free_to_break_or_stay": ["Ge11–Cl146"]}, "outcome": "One saddle was found on the path. The path's largest rise is from the surface before the step to the products apart.", "values": [{"quantity": "barrier", "definition": "The energy of the saddle less that of the surface before the step.", "eV": {"r²SCAN+rVV10": 1.27, "HSE06-D3(BJ)": 1.24, "rev-vdW-DF2": 1.05, "RPBE": 1.06}, "agreement": "The slab's 3 methods with dispersion span 0.22 eV, or 17% of r²SCAN+rVV10's value.", "zero_point_term_to_add_eV": {"r²SCAN+rVV10": -0.05}}, {"quantity": "largest rise", "definition": "Each method's own largest rise from one state to a later one, between the reactants and the products, among the states that it calculated. In r²SCAN+rVV10 it's from the surface before the step to the products apart.", "eV": {"r²SCAN+rVV10": 1.71, "HSE06-D3(BJ)": 1.66, "rev-vdW-DF2": 1.39, "RPBE": 1.06}, "agreement": "The slab's 3 methods with dispersion span 0.32 eV, or 19% of r²SCAN+rVV10's value.", "zero_point_term_to_add_eV": {"r²SCAN+rVV10": -0.06}}, {"quantity": "reaction energy", "definition": "The energy of the products apart less that of the surface before the step. It's negative where the step releases energy. The surface after is the lowest of 3 relaxed forms.", "eV": {"r²SCAN+rVV10": 1.71, "HSE06-D3(BJ)": 1.66, "rev-vdW-DF2": 1.39, "RPBE": 1.03}, "agreement": "The slab's 3 methods with dispersion agree on the sign, and span 0.32 eV, or 19% of r²SCAN+rVV10's value. RPBE, without dispersion, has the same sign as r²SCAN+rVV10.", "zero_point_term_to_add_eV": {"r²SCAN+rVV10": -0.06}}, {"quantity": "reaction energy before anything leaves", "definition": "The energy of the path's end less that of the surface before the step.", "eV": {"r²SCAN+rVV10": 1.27, "HSE06-D3(BJ)": 1.23, "rev-vdW-DF2": 1.04, "RPBE": 1.05}, "agreement": "The slab's 3 methods with dispersion agree on the sign, and span 0.23 eV, or 18% of r²SCAN+rVV10's value. RPBE, without dispersion, has the same sign as r²SCAN+rVV10.", "zero_point_term_to_add_eV": {"r²SCAN+rVV10": -0.04}}, {"quantity": "desorption energy of what leaves", "definition": "The energy of the products apart less that of the path's end. It includes the surface's relaxation afterwards, and no barrier to it was searched for.", "eV": {"r²SCAN+rVV10": 0.44, "HSE06-D3(BJ)": 0.43, "rev-vdW-DF2": 0.35, "RPBE": -0.02}, "agreement": "The slab's 3 methods with dispersion agree on the sign, and span 0.09 eV, or 20% of r²SCAN+rVV10's value.", "zero_point_term_to_add_eV": {"r²SCAN+rVV10": -0.02}}], "rate_constants": {"about": "log₁₀ of rates in s⁻¹ over one saddle at one site, by harmonic transition-state theory. Each takes its method's energies, and r²SCAN+rVV10's quantum vibrations of the atoms that the zero-point terms cover, with those under 50 cm⁻¹ raised to that. The spread is that of the methods with dispersion. It isn't the whole error, since tunnelling, other paths, anharmonic motion and the other atoms' entropy are left out. None is given where a barrier is too low for the theory, or from a molecule that the method binds by under 3kT. They haven't been checked against measurements, and aren't rates of growth or etching.", "tables": [{"of": "From the surface before the step over the saddle. The products lie above this saddle, so the whole step can be far slower.", "rates": [{"celsius": 400, "log10_per_second": {"r²SCAN+rVV10": 3.6, "HSE06-D3(BJ)": 3.8, "rev-vdW-DF2": 5.3, "RPBE": 5.2}, "spread_in_decades": 1.7}, {"celsius": 600, "log10_per_second": {"r²SCAN+rVV10": 5.7, "HSE06-D3(BJ)": 5.9, "rev-vdW-DF2": 7.0, "RPBE": 6.9}, "spread_in_decades": 1.3}, {"celsius": 800, "log10_per_second": {"r²SCAN+rVV10": 7.1, "HSE06-D3(BJ)": 7.2, "rev-vdW-DF2": 8.1, "RPBE": 8.0}, "spread_in_decades": 1.0}, {"celsius": 1000, "log10_per_second": {"r²SCAN+rVV10": 8.0, "HSE06-D3(BJ)": 8.1, "rev-vdW-DF2": 8.9, "RPBE": 8.8}, "spread_in_decades": 0.9}]}]}, "states": {"about": "All of these are r²SCAN+rVV10's, unless a key names another method. An atom's number is its place in the cell, and a bonded neighbour is any atom within about 1.3 times the sum of the covalent radii, which at a saddle can be a mere contact. Energies count from the surface before the step, with any arriving gas far away. An imaginary wavenumber is from DFT's curvature along a direction that the optimiser's model gave, so its size is a lower limit. Stiff vibrations are the harmonic ones above 1300 cm⁻¹, of the atoms around the reacting bonds alone. Bader's charges are left out where their basins were doubtful, and on a slab with covalent bonds between like atoms, where their signs can mislead. Löwdin's are on another scale, and are too positive by the electrons that their orbitals miss, as their mean shows. A slab's gap and edges are those of the whole thin slab at its k-points, surface states and underside included, so they aren't the material's own. Those points omit Γ, so they can overstate even the slab's gap, and serve only to compare states. Where a molecule has no bound empty level, its LUMO is a state of its box. The dipole is the whole cell's, and is positive where its positive end is on top.", "in_order": [{"state": "the surface before the step", "is": "a minimum", "energy_eV": 0.0, "lengths_Å": {"Cl146–H145": 3.93, "Ge15–H145": 1.53, "Ge11–Cl146": 2.21}, "stiff_vibrations_per_cm": [2088], "bonded_neighbours_Å": {"Ge11": "Cl146 2.21, Ge27 2.42, Ge23 2.43, Ge12 2.57", "Ge15": "H145 1.53, Ge31 2.41, Ge27 2.41, Ge16 2.48", "H145": "Ge15 1.53", "Cl146": "Ge11 2.21"}, "loewdin_charges_e": {"Ge11": 0.29, "Ge15": 0.11, "H145": 0.01, "Cl146": -0.29, "mean of all atoms": 0.04}, "gap_eV": {"r²SCAN+rVV10": 0.76, "HSE06-D3(BJ)": 1.13}, "band_edges_from_the_vacuum_eV": {"r²SCAN+rVV10": {"highest_filled": -5.16, "lowest_empty": -4.4}, "HSE06-D3(BJ)": {"highest_filled": -5.29, "lowest_empty": -4.16}}, "dipole_e_Å": -0.26}, {"state": "the path's start", "is": "a minimum", "energy_eV": 0.0, "lengths_Å": {"Cl146–H145": 3.93, "Ge15–H145": 1.53, "Ge11–Cl146": 2.21}}, {"state": "the saddle", "is": "a saddle", "energy_eV": 1.27, "lengths_Å": {"Cl146–H145": 1.41, "Ge15–H145": 2.09, "Ge11–Cl146": 2.6}, "angles_deg": {"Ge15–H145–Cl146": 160, "Ge11–Cl146–H145": 88}, "imaginary_wavenumber_per_cm": 31, "stiff_vibrations_per_cm": [1352], "bonded_neighbours_Å": {"Ge11": "Ge27 2.42, Ge23 2.43, Ge12 2.55, Cl146 2.60", "Ge15": "Ge27 2.47, Ge31 2.47, Ge16 2.49", "H145": "Cl146 1.41", "Cl146": "H145 1.41, Ge11 2.60"}, "loewdin_charges_e": {"Ge11": 0.22, "Ge15": -0.15, "H145": 0.19, "Cl146": -0.09, "mean of all atoms": 0.04}, "gap_eV": {"r²SCAN+rVV10": 0.85, "HSE06-D3(BJ)": 1.24}, "dipole_e_Å": -0.05}, {"state": "the path's end", "is": "a minimum", "energy_eV": 1.27, "lengths_Å": {"Cl146–H145": 1.38, "Ge15–H145": 2.16, "Ge11–Cl146": 2.64}, "stiff_vibrations_per_cm": [1642], "bonded_neighbours_Å": {"Ge11": "Ge27 2.42, Ge23 2.43, Ge12 2.55, Cl146 2.64", "Ge15": "Ge31 2.48, Ge27 2.48, Ge16 2.50", "H145": "Cl146 1.38", "Cl146": "H145 1.38, Ge11 2.64"}, "loewdin_charges_e": {"Ge11": 0.22, "Ge15": -0.16, "H145": 0.2, "Cl146": -0.08, "mean of all atoms": 0.04}, "gap_eV": {"r²SCAN+rVV10": 0.85, "HSE06-D3(BJ)": 1.24}, "dipole_e_Å": -0.04}, {"state": "the surface after the step", "is": "a minimum", "bonded_neighbours_Å": {"Ge11": "Ge23 2.40, Ge27 2.40, Ge12 2.51", "Ge15": "Ge31 2.49, Ge27 2.50, Ge16 2.51"}, "loewdin_charges_e": {"Ge11": 0.22, "Ge15": -0.09, "mean of all atoms": 0.04}, "gap_eV": {"r²SCAN+rVV10": 0.83, "HSE06-D3(BJ)": 1.22}, "band_edges_from_the_vacuum_eV": {"r²SCAN+rVV10": {"highest_filled": -5.01, "lowest_empty": -4.18}, "HSE06-D3(BJ)": {"highest_filled": -5.13, "lowest_empty": -3.91}}, "dipole_e_Å": -0.07}, {"state": "the leaving gas", "is": "a molecule of HCl", "lengths_Å": {"Cl146–H145": 1.28}, "stiff_vibrations_per_cm": [2974], "bonded_neighbours_Å": {"H145": "Cl146 1.28", "Cl146": "H145 1.28"}, "loewdin_charges_e": {"H145": 0.28, "Cl146": -0.19, "mean of all atoms": 0.05}, "homo_lumo_gap_eV": {"r²SCAN+rVV10": 7.77, "HSE06-D3(BJ)": 8.29}}]}, "structures": {"about": "Positions in Å of the reacting groups and the atoms that hold them, with the vacuum along +z. The slab is periodic in its plane, so two bonded atoms may be printed a cell apart. The minima and saddles are r²SCAN+rVV10's.", "the path's start": "Ge11 8.49 7.65 15.18; Ge12 11.01 7.66 15.69; Ge15 8.34 11.52 15.17; Ge16 10.78 11.51 14.73; Ge23 7.77 5.68 13.96; Ge27 7.73 9.56 13.91; Ge31 7.72 13.47 13.88; H145 7.97 11.57 16.65; Cl146 7.39 7.71 17.10", "the saddle": "Ge11 8.59 7.73 14.93; Ge12 11.03 7.70 15.67; Ge15 8.22 11.45 15.51; Ge16 10.60 11.50 14.75; Ge23 7.73 5.65 14.00; Ge27 7.81 9.72 13.79; Ge31 7.71 13.33 13.98; H145 7.68 9.84 16.72; Cl146 7.47 8.51 17.14", "the path's end": "Ge11 8.60 7.72 14.91; Ge12 11.03 7.70 15.67; Ge15 8.22 11.45 15.53; Ge16 10.59 11.51 14.75; Ge23 7.74 5.64 13.99; Ge27 7.81 9.72 13.80; Ge31 7.71 13.32 13.98; H145 7.66 9.77 16.76; Cl146 7.44 8.46 17.17"}, "notes_on_the_results": {"doubts": ["A further relaxation, which began with an unpaired electron on each lone dangling bond, lowered the surface before the step by 0.23 eV in r²SCAN+rVV10, and the values use that form. The way to it wasn't calculated, and any other state with two such bonds may be too high by about as much."]}, "run_times": ["relaxations with the learned potential PET-MAD and D3(BJ) (146 atoms): 47 s on 8 vCPUs (AMD EPYC).", "r²SCAN+rVV10 relaxation in our DFT code, with the learned potential PET-MAD choosing the steps, 8 runs (144 to 148 atoms): 74 to 669 s each on 16 vCPUs (AMD EPYC, Intel Xeon).", "r²SCAN+rVV10 single point in our DFT code, with a search for lower electronic states, 10 runs (144 to 146 atoms): 116 to 598 s each on 16 vCPUs (AMD EPYC, Intel Xeon, Intel Xeon 6975P-C).", "search for the step's paths with the learned potential PET-MAD and D3(BJ) (146 atoms): 1,595 s on 16 vCPUs (AMD EPYC).", "r²SCAN+rVV10 search for saddles and their ends in our DFT code, with the learned potential PET-MAD choosing the steps (146 atoms): 3,187 s on 16 vCPUs (Intel Xeon).", "r²SCAN+rVV10 relaxation of a molecule in our DFT code, with the learned potential PET-MAD choosing the steps (2 atoms): 19 s on 8 vCPUs (AMD EPYC).", "r²SCAN+rVV10 single point of a molecule in our DFT code, with a search for lower electronic states (2 atoms): 22 s on 8 vCPUs (AMD EPYC).", "rev-vdW-DF2 single point of a molecule in our DFT code, with a search for lower electronic states (2 atoms): 13 s on 8 vCPUs (Intel Xeon).", "RPBE single point of a molecule in our DFT code, with a search for lower electronic states (2 atoms): 7 s on 8 vCPUs (Intel Xeon).", "HSE06-D3(BJ) single point of a molecule in our DFT code, with a search for lower electronic states (2 atoms): 12 s on 8 vCPUs (Intel Xeon).", "rev-vdW-DF2 single point in our DFT code, with a search for lower electronic states (146 atoms): 145 s on 16 vCPUs (Intel Xeon).", "RPBE single point in our DFT code, with a search for lower electronic states (146 atoms): 67 s on 16 vCPUs (AMD EPYC).", "HSE06-D3(BJ) single point in our DFT code, with a search for lower electronic states (146 atoms): 32 s on one H100.", "rev-vdW-DF2 single points on 3 structures in our DFT code, with a search for lower electronic states (146 atoms): 345 s on 16 vCPUs (AMD EPYC).", "RPBE single points on 3 structures in our DFT code, with a search for lower electronic states (146 atoms): 634 s on 16 vCPUs (Intel Xeon).", "HSE06-D3(BJ) single points on 3 structures in our DFT code, with a search for lower electronic states (146 atoms): 79 s on one H100.", "r²SCAN+rVV10 force constants by finite differences in our DFT code, 4 runs (144 to 146 atoms): 774 to 1,500 s each on 16 vCPUs (AMD EPYC, Intel Xeon, Intel Xeon 6975P-C).", "r²SCAN+rVV10 force constants by finite differences in our DFT code (2 atoms): 28 s on 8 vCPUs (Intel Xeon)."]}